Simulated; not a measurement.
{"formula": "PdSe2", "space_group": "Pbca", "property": "the optical frequencies, with the atoms that move in each", "method": {"name": "lattice dynamics at Γ, starting from the crystal as relaxed in revPBE", "program": "our DFT code", "run_in": "revPBE", "as_run": ["Our DFT code calculated the vibrations at Γ by perturbation theory in revPBE, for the relaxed crystal."], "in_general": "The harmonic frequencies at the zone centre of the primitive cell are calculated in the ground state's own method and magnetic order, for a metal or an insulator. They leave out the longitudinal shift, anharmonicity and the rest of the zone, so they can't show that a crystal is stable. Against 15 or more crystals' measurements, r²SCAN's and HSE06's highest frequency was typically 2 or 3% off, more if soft. Our DFT code gives the force constants, or VASP the forces on displaced atoms, from which our own scripts take them. The scripts impose the crystal's symmetry and the acoustic sum rule, and find the modes."}, "notes": ["Our DFT code calculated the vibrations at Γ by perturbation theory in revPBE, for the relaxed crystal."], "caution": "Some of these results are doubtful; see the notes after them.", "values": {"lowest_optical_vibration_at_Γ_in_cm⁻¹": 1, "highest_vibration_at_Γ_without_the_longitudinal_shift_in_cm⁻¹": 252}, "structure": {"cell": {"a": 5.791, "b": 5.956, "c": 13.981}, "sites": [["Pd", "4a", 0, 0, 0], ["Se", "8c", 0.1108, 0.1197, 0.447]], "relaxed_in": "revPBE", "starting_structure": "a measured one from the Crystallography Open Database"}, "notes_on_the_results": {"notes": ["Optical vibrations at Γ in cm⁻¹, each with the element that has the largest share of its kinetic energy: 1 (60% Se), 1 (60% Se), 4 (60% Se), 88 (82% Pd), 88 (82% Pd), 94 (90% Se), 94 (90% Se), 117 (64% Se), 117 (64% Se), 130 (52% Se), 130 (52% Se), 133 (59% Pd), 133 (59% Pd), 137 (100% Se), 137 (100% Se), 138 (100% Se), 138 (100% Se), 194 (×2, 100% Se), 200 (63% Pd), 200 (63% Pd), 212 (65% Pd), 212 (65% Pd), 212 (100% Se), 212 (100% Se), 236 (59% Pd), 236 (59% Pd), 240 (57% Pd), 240 (57% Pd), 242 (100% Se), 242 (100% Se), 252 (100% Se), 252 (100% Se). In a polar crystal these are the transverse frequencies.", "The lowest frequency is too near zero to tell whether the crystal would distort, since for such a vibration a real one under 20 cm⁻¹ can't be told from an imaginary one.", "Each element's frequency in cm⁻¹, if one of its atoms moved in every primitive cell, all in step, with the other atoms held, as a root mean square over sites and directions: Pd 158 and Se 172. The root mean square of all the frequencies at Γ, with the three acoustic ones as zero, is 168 cm⁻¹."], "on_the_method": {"caveats": ["The lowest frequency is too near zero to tell whether the crystal would distort, since for such a vibration a real one under 20 cm⁻¹ can't be told from an imaginary one.", "Its layers, chains or molecules are all but unbound in this functional, so its volume probably depends on where the relaxation stopped."]}}, "run_times": {"this_calculation": ["Our DFT code, revPBE DFPT Γ-point phonons with their ground state, 2 runs (12 atoms): 4.7 min (60 k-points) and 21 min (196 k-points) on 16 vCPUs (Intel Xeon)."]}}